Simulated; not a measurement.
{"material": "amorphous Al₀.₆Sc₀.₄O₁.₅ on GaN", "family": "amorphous insulators on GaN and silicon carbide", "design": {"channel": "GaN", "host": "Al", "guest": "Sc", "share": 0.4, "nitrogen": 0}, "what": "one periodic stack of amorphous Al₀.₆Sc₀.₄O₁.₅ and GaN(0001), with two interfaces", "formula": "Al30Ga120Sc20H18N120O84", "method": "Quenched from the melt with the learned potential PET-MAD, and partly relaxed in r²SCAN with the channel's inner planes held. The barriers use this stack's line-up, HSE06 edges for the channel, and dielectric-dependent PBE0 edges for the vibrating glass. The channel is two mirrored halves, whose backs are capped with hydrogen and face each other across a gap.", "check_against_measurements": {"summary": "Barriers for holes were compared with 18 photoemission values from three groups, mostly of simple oxides on GaN. A change of insulator within one group's values was 0.63 eV off, against 1.03 eV for predicting no change, but among the metal oxides alone it was hardly better than predicting no change. Barriers for electrons failed the same check (1.6 eV off, no better than no change), and oxynitrides, the interface's own dipole and the other properties are unchecked.", "properties": {"barrier for holes": {"bar": "missed, with an error in a change of 0.63 eV, where 0.5 was allowed and predicting no change gives 1.03", "least_change_taken_as_resolved": "0.65 eV"}}, "failed": {"barrier for electrons": "an error in a change of 1.63 eV, against a bar of 0.50 and 1.60 for predicting no change"}}, "known_limit": "Against 12 measured cases on GaN and SiC, ten of this method's conduction edges were within about 0.8 eV, as often high as low. MgO's was about 3 eV too low, and that of an oxide of Al and Ti 1.5 eV too high. So a change in the barrier for electrons between insulators was no better than predicting none.", "caveats": ["By our own rule, a cell is partly crystallised if its cations' strongest Bragg peak is over half a perfect crystal's. Glassy ones have 0.15 to 0.4 of it, and some lie between.", "The hybrid's gaps of these glasses can miss those of real films by about 2 eV either way. Silica's is 9.9 eV against a measured 8.9 (Afanas'ev and Stesmans, 2000), and MgO's barriers on GaN are 2.3 eV for holes and 0.1 for electrons, against a measured 1.2 and 2.8 (Supardan and colleagues, 2019)."], "against_photoemission": "This very pair wasn't compared. In the check's Al₂O₃ on GaN, the insulator's conduction edge over the channel's valence edge is 0.13 eV above the median of 3 series of measurements (whose values span 0.8 eV), and the barrier for holes is within 0.1 eV of the median of 2 series of measurements (whose values span 0.8 eV). In the check's Al₀.₆₄Ti₀.₃₆O₁.₆₈ on GaN, the insulator's conduction edge over the channel's valence edge is 1.55 eV above one group's measured value, and the barrier for holes is 0.66 eV above one group's measured value. This design may miss by another amount.", "quench_ps": 13.8, "partly_crystallised": false, "strongest_bragg_peak_of_the_cations": 0.275, "barriers_ev": {"electrons": 2.585, "holes": 0.779}, "r2scan_gap_at_one_k_point_ev": 2.006, "largest_force_left_ev_angstrom": 0.082, "structure_from_learned_potential": {"lattice_angstrom": [[9.567, 5.524, 0.0], [-9.567, 5.524, 0.0], [0.0, 0.0, 46.418]], "sites_fractional": [["Ga", 0.9919, 0.4921, 0.604], ["Ga", 0.1657, 0.8237, 0.6041], ["Ga", 0.9999, 0.989, 0.6042], ["Ga", 0.1605, 0.3258, 0.6049], ["Ga", 0.3263, 0.657, 0.6053], ["Ga", 0.3322, 0.1614, 0.6053], ["Ga", 0.4944, 0.4858, 0.6061], ["Ga", 0.6528, 0.8181, 0.6052], ["Ga", 0.5017, 0.9962, 0.6044], ["Ga", 0.66, 0.3253, 0.6052], ["Ga", 0.8251, 0.6585, 0.6012], ["Ga", 0.8314, 0.16, 0.6038], ["N", 0.1619, 0.6574, 0.5909], ["N", 0.3319, 0.994, 0.5912], ["N", 0.1632, 0.1601, 0.5917], ["N", 0.3297, 0.4927, 0.5916], ["N", 0.491, 0.8238, 0.5907], ["N", 0.4944, 0.3242, 0.5901], ["N", 0.6541, 0.6558, 0.5902], ["N", 0.8285, 0.9873, 0.5921], ["N", 0.6674, 0.1637, 0.5902], ["N", 0.8266, 0.4914, 0.5898], ["N", 0.9995, 0.8241, 0.5896], ["N", 0.9966, 0.3271, 0.5903], ["Ga", 0.1664, 0.6656, 0.5486], ["Ga", 0.3336, 0.9997, 0.5489], ["Ga", 0.1667, 0.1662, 0.549], ["Ga", 0.3335, 0.4994, 0.5492], ["Ga", 0.4987, 0.832, 0.5487], ["Ga", 0.4996, 0.3327, 0.5486], ["Ga", 0.664, 0.6652, 0.5484], ["Ga", 0.8326, 0.9979, 0.5491], ["Ga", 0.667, 0.167, 0.5485], ["Ga", 0.8323, 0.4982, 0.5482], ["Ga", 0.0005, 0.8324, 0.548], ["Ga", 0.9998, 0.3327, 0.5484], ["N", 0.0, 0.5, 0.5347], ["N", 0.1667, 0.8333, 0.5347], ["N", 0.0, 0.0, 0.5347], ["N", 0.1667, 0.3333, 0.5347], ["N", 0.3333, 0.6667, 0.5347], ["N", 0.3333, 0.1667, 0.5347], ["N", 0.5, 0.5, 0.5347], ["N", 0.6667, 0.8333, 0.5347], ["N", 0.5, 0.0, 0.5347], ["N", 0.6667, 0.3333, 0.5347], ["N", 0.8333, 0.6667, 0.5347], ["N", 0.8333, 0.1667, 0.5347], ["Ga", 0.0, 0.5, 0.4926], ["Ga", 0.1667, 0.8333, 0.4926], ["Ga", 0.0, 0.0, 0.4926], ["Ga", 0.1667, 0.3333, 0.4926], ["Ga", 0.3333, 0.6667, 0.4926], ["Ga", 0.3333, 0.1667, 0.4926], ["Ga", 0.5, 0.5, 0.4926], ["Ga", 0.6667, 0.8333, 0.4926], ["Ga", 0.5, 0.0, 0.4926], ["Ga", 0.6667, 0.3333, 0.4926], ["Ga", 0.8333, 0.6667, 0.4926], ["Ga", 0.8333, 0.1667, 0.4926], ["N", 0.1667, 0.6667, 0.4788], ["N", 0.3333, 1.0, 0.4788], ["N", 0.1667, 0.1667, 0.4788], ["N", 0.3333, 0.5, 0.4788], ["N", 0.5, 0.8333, 0.4788], ["N", 0.5, 0.3333, 0.4788], ["N", 0.6667, 0.6667, 0.4788], ["N", 0.8333, 1.0, 0.4788], ["N", 0.6667, 0.1667, 0.4788], ["N", 0.8333, 0.5, 0.4788], ["N", 0.0, 0.8333, 0.4788], ["N", 1.0, 0.3333, 0.4788], ["Ga", 0.1667, 0.6667, 0.4366], ["Ga", 0.3333, 1.0, 0.4366], ["Ga", 0.1667, 0.1667, 0.4366], ["Ga", 0.3333, 0.5, 0.4366], ["Ga", 0.5, 0.8333, 0.4366], ["Ga", 0.5, 0.3333, 0.4366], ["Ga", 0.6667, 0.6667, 0.4366], ["Ga", 0.8333, 1.0, 0.4366], ["Ga", 0.6667, 0.1667, 0.4366], ["Ga", 0.8333, 0.5, 0.4366], ["Ga", 0.0, 0.8333, 0.4366], ["Ga", 1.0, 0.3333, 0.4366], ["N", 0.0, 0.5, 0.4228], ["N", 0.1667, 0.8333, 0.4228], ["N", 0.0, 0.0, 0.4228], ["N", 0.1667, 0.3333, 0.4228], ["N", 0.3333, 0.6667, 0.4228], ["N", 0.3333, 0.1667, 0.4228], ["N", 0.5, 0.5, 0.4228], ["N", 0.6667, 0.8333, 0.4228], ["N", 0.5, 0.0, 0.4228], ["N", 0.6667, 0.3333, 0.4228], ["N", 0.8333, 0.6667, 0.4228], ["N", 0.8333, 0.1667, 0.4228], ["Ga", 0.0, 0.5, 0.3806], ["Ga", 0.1667, 0.8333, 0.3806], ["Ga", 0.0, 0.0, 0.3806], ["Ga", 0.1667, 0.3333, 0.3806], ["Ga", 0.3333, 0.6667, 0.3806], ["Ga", 0.3333, 0.1667, 0.3806], ["Ga", 0.5, 0.5, 0.3806], ["Ga", 0.6667, 0.8333, 0.3806], ["Ga", 0.5, 0.0, 0.3806], ["Ga", 0.6667, 0.3333, 0.3806], ["Ga", 0.8333, 0.6667, 0.3806], ["Ga", 0.8333, 0.1667, 0.3806], ["N", 0.1667, 0.6667, 0.3669], ["N", 0.3333, 1.0, 0.3669], ["N", 0.1667, 0.1667, 0.3669], ["N", 0.3333, 0.5, 0.3669], ["N", 0.5, 0.8333, 0.3669], ["N", 0.5, 0.3333, 0.3669], ["N", 0.6667, 0.6667, 0.3669], ["N", 0.8333, 1.0, 0.3669], ["N", 0.6667, 0.1667, 0.3669], ["N", 0.8333, 0.5, 0.3669], ["N", 0.0, 0.8333, 0.3669], ["N", 1.0, 0.3333, 0.3669], ["H", 0.3333, 1.0, 0.3449], ["H", 0.1667, 0.1667, 0.3449], ["H", 0.3333, 0.5, 0.3449], ["H", 0.5, 0.8333, 0.3449], ["H", 0.6667, 0.6667, 0.3449], ["H", 0.6667, 0.1667, 0.3449], ["H", 0.8333, 0.5, 0.3449], ["H", 0.0, 0.8333, 0.3449], ["H", 1.0, 0.3333, 0.3449], ["Ga", 0.011, 0.5035, 0.0015], ["Ga", 0.1748, 0.8368, 0.9985], ["Ga", 0.0113, 0.0125, 0.0017], ["Ga", 0.172, 0.3377, 0.0026], ["Ga", 0.341, 0.6746, 0.9993], ["Ga", 0.3389, 0.169, 0.9991], ["Ga", 0.5038, 0.5001, 0.0071], ["Ga", 0.6822, 0.8385, 0.9984], ["Ga", 0.5063, 0.0063, 1.0], ["Ga", 0.6779, 0.3359, 0.9989], ["Ga", 0.8411, 0.6653, 0.999], ["Ga", 0.8347, 0.1684, 0.0016], ["N", 0.1753, 0.6722, 0.0146], ["N", 0.3389, 0.0038, 0.0137], ["N", 0.1776, 0.1745, 0.0158], ["N", 0.3406, 0.5076, 0.0147], ["N", 0.5125, 0.8383, 0.0117], ["N", 0.51, 0.3358, 0.0131], ["N", 0.6735, 0.6686, 0.0127], ["N", 0.8389, 0.0028, 0.0147], ["N", 0.67, 0.1698, 0.0149], ["N", 0.8415, 0.5023, 0.0139], ["N", 0.005, 0.838, 0.0119], ["N", 0.0028, 0.3327, 0.0147], ["Ga", 0.1679, 0.668, 0.0561], ["Ga", 0.3337, 0.0002, 0.0556], ["Ga", 0.1682, 0.1674, 0.0568], ["Ga", 0.3329, 0.5014, 0.0571], ["Ga", 0.5019, 0.8343, 0.0551], ["Ga", 0.501, 0.3311, 0.0563], ["Ga", 0.6695, 0.6691, 0.0563], ["Ga", 0.8339, 0.0004, 0.0563], ["Ga", 0.6668, 0.1669, 0.0563], ["Ga", 0.8341, 0.4999, 0.0558], ["Ga", 0.0014, 0.834, 0.0551], ["Ga", 0.9997, 0.3329, 0.0566], ["N", 0.0, 0.5, 0.0697], ["N", 0.1667, 0.8333, 0.0697], ["N", 0.0, 0.0, 0.0697], ["N", 0.1667, 0.3333, 0.0697], ["N", 0.3333, 0.6667, 0.0697], ["N", 0.3333, 0.1667, 0.0697], ["N", 0.5, 0.5, 0.0697], ["N", 0.6667, 0.8333, 0.0697], ["N", 0.5, 0.0, 0.0697], ["N", 0.6667, 0.3333, 0.0697], ["N", 0.8333, 0.6667, 0.0697], ["N", 0.8333, 0.1667, 0.0697], ["Ga", 0.0, 0.5, 0.1119], ["Ga", 0.1667, 0.8333, 0.1119], ["Ga", 0.0, 0.0, 0.1119], ["Ga", 0.1667, 0.3333, 0.1119], ["Ga", 0.3333, 0.6667, 0.1119], ["Ga", 0.3333, 0.1667, 0.1119], ["Ga", 0.5, 0.5, 0.1119], ["Ga", 0.6667, 0.8333, 0.1119], ["Ga", 0.5, 0.0, 0.1119], ["Ga", 0.6667, 0.3333, 0.1119], ["Ga", 0.8333, 0.6667, 0.1119], ["Ga", 0.8333, 0.1667, 0.1119], ["N", 0.1667, 0.6667, 0.1257], ["N", 0.3333, 1.0, 0.1257], ["N", 0.1667, 0.1667, 0.1257], ["N", 0.3333, 0.5, 0.1257], ["N", 0.5, 0.8333, 0.1257], ["N", 0.5, 0.3333, 0.1257], ["N", 0.6667, 0.6667, 0.1257], ["N", 0.8333, 1.0, 0.1257], ["N", 0.6667, 0.1667, 0.1257], ["N", 0.8333, 0.5, 0.1257], ["N", 0.0, 0.8333, 0.1257], ["N", 1.0, 0.3333, 0.1257], ["Ga", 0.1667, 0.6667, 0.1679], ["Ga", 0.3333, 1.0, 0.1679], ["Ga", 0.1667, 0.1667, 0.1679], ["Ga", 0.3333, 0.5, 0.1679], ["Ga", 0.5, 0.8333, 0.1679], ["Ga", 0.5, 0.3333, 0.1679], ["Ga", 0.6667, 0.6667, 0.1679], ["Ga", 0.8333, 1.0, 0.1679], ["Ga", 0.6667, 0.1667, 0.1679], ["Ga", 0.8333, 0.5, 0.1679], ["Ga", 0.0, 0.8333, 0.1679], ["Ga", 1.0, 0.3333, 0.1679], ["N", 0.0, 0.5, 0.1816], ["N", 0.1667, 0.8333, 0.1816], ["N", 0.0, 0.0, 0.1816], ["N", 0.1667, 0.3333, 0.1816], ["N", 0.3333, 0.6667, 0.1816], ["N", 0.3333, 0.1667, 0.1816], ["N", 0.5, 0.5, 0.1816], ["N", 0.6667, 0.8333, 0.1816], ["N", 0.5, 0.0, 0.1816], ["N", 0.6667, 0.3333, 0.1816], ["N", 0.8333, 0.6667, 0.1816], ["N", 0.8333, 0.1667, 0.1816], ["Ga", 0.0, 0.5, 0.2238], ["Ga", 0.1667, 0.8333, 0.2238], ["Ga", 0.0, 0.0, 0.2238], ["Ga", 0.1667, 0.3333, 0.2238], ["Ga", 0.3333, 0.6667, 0.2238], ["Ga", 0.3333, 0.1667, 0.2238], ["Ga", 0.5, 0.5, 0.2238], ["Ga", 0.6667, 0.8333, 0.2238], ["Ga", 0.5, 0.0, 0.2238], ["Ga", 0.6667, 0.3333, 0.2238], ["Ga", 0.8333, 0.6667, 0.2238], ["Ga", 0.8333, 0.1667, 0.2238], ["N", 0.1667, 0.6667, 0.2376], ["N", 0.3333, 1.0, 0.2376], ["N", 0.1667, 0.1667, 0.2376], ["N", 0.3333, 0.5, 0.2376], ["N", 0.5, 0.8333, 0.2376], ["N", 0.5, 0.3333, 0.2376], ["N", 0.6667, 0.6667, 0.2376], ["N", 0.8333, 1.0, 0.2376], ["N", 0.6667, 0.1667, 0.2376], ["N", 0.8333, 0.5, 0.2376], ["N", 0.0, 0.8333, 0.2376], ["N", 1.0, 0.3333, 0.2376], ["H", 0.3333, 1.0, 0.2596], ["H", 0.1667, 0.1667, 0.2596], ["H", 0.3333, 0.5, 0.2596], ["H", 0.5, 0.8333, 0.2596], ["H", 0.6667, 0.6667, 0.2596], ["H", 0.6667, 0.1667, 0.2596], ["H", 0.8333, 0.5, 0.2596], ["H", 0.0, 0.8333, 0.2596], ["H", 1.0, 0.3333, 0.2596], ["Sc", 0.3425, 0.4094, 0.7277], ["O", 0.5277, 0.8596, 0.9095], ["Sc", 0.2239, 0.2147, 0.8716], ["O", 0.0074, 0.2143, 0.8116], ["Sc", 0.6379, 0.9866, 0.8799], ["Al", 0.8744, 0.8087, 0.6615], ["O", 0.8521, 0.3612, 0.6939], ["O", 0.1553, 0.3398, 0.6451], ["O", 0.111, 0.0019, 0.8702], ["O", 0.8332, 0.9259, 0.6793], ["O", 0.6563, 0.3208, 0.8321], ["O", 0.0099, 0.9802, 0.7884], ["O", 0.5447, 0.4692, 0.743], ["Sc", 0.0296, 0.7768, 0.7182], ["O", 0.1851, 0.8447, 0.8224], ["O", 0.3496, 0.2671, 0.7006], ["Al", 0.6133, 0.9248, 0.7792], ["O", 0.9011, 0.7079, 0.6865], ["O", 0.4873, 0.9836, 0.85], ["Al", 0.3278, 0.1051, 0.7124], ["O", 0.3738, 0.1728, 0.8579], ["Al", 0.1926, 0.2145, 0.9485], ["O", 0.2066, 0.7248, 0.8646], ["Al", 0.8739, 0.8329, 0.7716], ["O", 0.5912, 0.0265, 0.7525], ["Sc", 0.9218, 0.9398, 0.8846], ["O", 0.3286, 0.1428, 0.6455], ["O", 0.3828, 0.8278, 0.6865], ["Sc", 0.7855, 0.3245, 0.879], ["O", 0.9154, 0.3445, 0.9121], ["O", 0.7965, 0.1321, 0.962], ["O", 0.8923, 0.0778, 0.9111], ["Sc", 0.2674, 0.6331, 0.7745], ["O", 0.0434, 0.6566, 0.9147], ["O", 0.7073, 0.8336, 0.7766], ["O", 0.1714, 0.2395, 0.9127], ["O", 0.2805, 0.9212, 0.9072], ["O", 0.1776, 0.4928, 0.9091], ["O", 0.178, 0.962, 0.6962], ["O", 0.8998, 0.8502, 0.734], ["O", 0.6351, 0.8171, 0.6454], ["O", 0.5557, 0.0106, 0.6416], ["O", 0.658, 0.0223, 0.6909], ["Al", 0.1041, 0.1642, 0.7883], ["Al", 0.1099, 0.5844, 0.8891], ["O", 0.7616, 0.8553, 0.9596], ["O", 0.2052, 0.5853, 0.8156], ["Al", 0.4894, 0.3019, 0.6691], ["O", 0.4712, 0.1313, 0.6902], ["O", 0.026, 0.9483, 0.643], ["Al", 0.7671, 0.6046, 0.8802], ["O", 0.3243, 0.1922, 0.9614], ["Sc", 0.4424, 0.2708, 0.8206], ["Al", 0.8656, 0.0338, 0.9473], ["Sc", 0.9828, 0.3326, 0.6664], ["O", 0.5324, 0.4901, 0.8075], ["Al", 0.7323, 0.9931, 0.6597], ["Sc", 0.8768, 0.4879, 0.9364], ["O", 0.2006, 0.8373, 0.9602], ["Al", 0.9918, 0.4762, 0.7218], ["O", 0.9424, 0.5587, 0.8061], ["Al", 0.6123, 0.1345, 0.8263], ["O", 0.0939, 0.5823, 0.7535], ["O", 0.2558, 0.1691, 0.8014], ["O", 0.0007, 0.8904, 0.928], ["O", 0.334, 0.0588, 0.7486], ["Al", 0.0126, 0.2453, 0.7345], ["Al", 0.19, 0.5128, 0.9467], ["Sc", 0.373, 0.7756, 0.8329], ["Al", 0.5005, 0.003, 0.6766], ["O", 0.3015, 0.6265, 0.6465], ["O", 0.3722, 0.5494, 0.7601], ["Al", 0.1233, 0.8347, 0.927], ["O", 0.8991, 0.6545, 0.8529], ["O", 0.7744, 0.7388, 0.9017], ["Sc", 0.5757, 0.6135, 0.771], ["Al", 0.3154, 0.471, 0.6587], ["O", 0.862, 0.5439, 0.7359], ["Al", 0.1878, 0.9817, 0.6584], ["O", 0.4832, 0.6984, 0.8451], ["O", 0.804, 0.9624, 0.8554], ["O", 0.6284, 0.2718, 0.7434], ["O", 0.6248, 0.5397, 0.8574], ["O", 0.6538, 0.1504, 0.9055], ["Sc", 0.8091, 0.5014, 0.6671], ["Al", 0.956, 0.6113, 0.7701], ["Sc", 0.5116, 0.7403, 0.6868], ["O", 0.7925, 0.6523, 0.7826], ["Sc", 0.1941, 0.9615, 0.7881], ["O", 0.6216, 0.7767, 0.7202], ["O", 0.0956, 0.6307, 0.6967], ["Al", 0.0275, 0.2739, 0.9032], ["O", 0.3779, 0.538, 0.6933], ["O", 0.0909, 0.3643, 0.7053], ["O", 0.0356, 0.4981, 0.9627], ["O", 0.5174, 0.0252, 0.9603], ["O", 0.8544, 0.1523, 0.6437], ["O", 0.4359, 0.8101, 0.7899], ["Sc", 0.1218, 0.3956, 0.8363], ["Al", 0.2216, 0.711, 0.6692], ["Sc", 0.737, 0.1779, 0.7246], ["O", 0.639, 0.3379, 0.6439], ["O", 0.9118, 0.3193, 0.7456], ["O", 0.0595, 0.7954, 0.764], ["O", 0.6999, 0.0534, 0.8063], ["O", 0.3339, 0.6706, 0.9593], ["O", 0.9729, 0.4835, 0.6435], ["Al", 0.8287, 0.7647, 0.9378], ["O", 0.8648, 0.0819, 0.7285], ["Al", 0.8453, 0.0993, 0.8306], ["O", 0.1488, 0.2527, 0.7548], ["Sc", 0.3925, 0.8624, 0.9343], ["Sc", 0.2741, 0.9584, 0.8642], ["Al", 0.5059, 0.1207, 0.7617], ["Sc", 0.75, 0.5326, 0.8207], ["Al", 0.7978, 0.9086, 0.7169], ["O", 0.7634, 0.1751, 0.8517], ["O", 0.0496, 0.2464, 0.8668], ["O", 0.8288, 0.6348, 0.9594], ["O", 0.0075, 0.478, 0.8593], ["Al", 0.669, 0.1633, 0.9431], ["O", 0.6359, 0.4309, 0.6918], ["O", 0.7097, 0.3246, 0.96], ["Al", 0.6728, 0.4357, 0.7286], ["O", 0.0268, 0.0922, 0.9651], ["O", 0.4822, 0.1229, 0.7993], ["O", 0.1999, 0.3705, 0.9629], ["Al", 0.057, 0.6533, 0.836], ["O", 0.3121, 0.3956, 0.8456], ["O", 0.1951, 0.8295, 0.6453], ["O", 0.4483, 0.4395, 0.6453], ["O", 0.7993, 0.658, 0.6396], ["Al", 0.4845, 0.5447, 0.8412], ["O", 0.7611, 0.4698, 0.901]]}, "structure_after_r2scan": {"lattice_angstrom": [[9.567, 5.524, 0.0], [-9.567, 5.524, 0.0], [0.0, 0.0, 46.418]], "sites_fractional": [["Ga", 0.9901, 0.4949, 0.6039], ["Ga", 0.1645, 0.8269, 0.604], ["Ga", 0.9979, 0.9917, 0.604], ["Ga", 0.1592, 0.3289, 0.6052], ["Ga", 0.3249, 0.6603, 0.6053], ["Ga", 0.3304, 0.1636, 0.605], ["Ga", 0.4925, 0.4884, 0.6062], ["Ga", 0.6521, 0.8211, 0.6051], ["Ga", 0.5006, 0.999, 0.6044], ["Ga", 0.6586, 0.3288, 0.6054], ["Ga", 0.8243, 0.6618, 0.6012], ["Ga", 0.8307, 0.1635, 0.6036], ["N", 0.1606, 0.6603, 0.5909], ["N", 0.3311, 0.9964, 0.5911], ["N", 0.1614, 0.1629, 0.5916], ["N", 0.3282, 0.4956, 0.5916], ["N", 0.4901, 0.8267, 0.5907], ["N", 0.4928, 0.3269, 0.5901], ["N", 0.6527, 0.6582, 0.5901], ["N", 0.8274, 0.9904, 0.5919], ["N", 0.6661, 0.1667, 0.5903], ["N", 0.8249, 0.4944, 0.5898], ["N", 0.9987, 0.8272, 0.5895], ["N", 0.9958, 0.3302, 0.5903], ["Ga", 0.1663, 0.666, 0.5487], ["Ga", 0.3336, 0.0, 0.5489], ["Ga", 0.1665, 0.1668, 0.5491], ["Ga", 0.3333, 0.4998, 0.5493], ["Ga", 0.4985, 0.8323, 0.5488], ["Ga", 0.4994, 0.333, 0.5487], ["Ga", 0.6636, 0.6654, 0.5485], ["Ga", 0.8324, 0.9983, 0.5491], ["Ga", 0.6668, 0.1675, 0.5486], ["Ga", 0.832, 0.4985, 0.5483], ["Ga", 0.0004, 0.8327, 0.548], ["Ga", 0.9999, 0.3332, 0.5485], ["N", 0.0, 0.5, 0.5347], ["N", 0.1667, 0.8333, 0.5347], ["N", 0.0, 0.0, 0.5347], ["N", 0.1667, 0.3333, 0.5347], ["N", 0.3333, 0.6667, 0.5347], ["N", 0.3333, 0.1667, 0.5347], ["N", 0.5, 0.5, 0.5347], ["N", 0.6667, 0.8333, 0.5347], ["N", 0.5, 0.0, 0.5347], ["N", 0.6667, 0.3333, 0.5347], ["N", 0.8333, 0.6667, 0.5347], ["N", 0.8333, 0.1667, 0.5347], ["Ga", 0.0, 0.5, 0.4926], ["Ga", 0.1667, 0.8333, 0.4926], ["Ga", 0.0, 0.0, 0.4926], ["Ga", 0.1667, 0.3333, 0.4926], ["Ga", 0.3333, 0.6667, 0.4926], ["Ga", 0.3333, 0.1667, 0.4926], ["Ga", 0.5, 0.5, 0.4926], ["Ga", 0.6667, 0.8333, 0.4926], ["Ga", 0.5, 0.0, 0.4926], ["Ga", 0.6667, 0.3333, 0.4926], ["Ga", 0.8333, 0.6667, 0.4926], ["Ga", 0.8333, 0.1667, 0.4926], ["N", 0.1667, 0.6667, 0.4788], ["N", 0.3333, 1.0, 0.4788], ["N", 0.1667, 0.1667, 0.4788], ["N", 0.3333, 0.5, 0.4788], ["N", 0.5, 0.8333, 0.4788], ["N", 0.5, 0.3333, 0.4788], ["N", 0.6667, 0.6667, 0.4788], ["N", 0.8333, 1.0, 0.4788], ["N", 0.6667, 0.1667, 0.4788], ["N", 0.8333, 0.5, 0.4788], ["N", 0.0, 0.8333, 0.4788], ["N", 1.0, 0.3333, 0.4788], ["Ga", 0.1667, 0.6667, 0.4366], ["Ga", 0.3333, 1.0, 0.4366], ["Ga", 0.1667, 0.1667, 0.4366], ["Ga", 0.3333, 0.5, 0.4366], ["Ga", 0.5, 0.8333, 0.4366], ["Ga", 0.5, 0.3333, 0.4366], ["Ga", 0.6667, 0.6667, 0.4366], ["Ga", 0.8333, 1.0, 0.4366], ["Ga", 0.6667, 0.1667, 0.4366], ["Ga", 0.8333, 0.5, 0.4366], ["Ga", 0.0, 0.8333, 0.4366], ["Ga", 1.0, 0.3333, 0.4366], ["N", 0.0, 0.5, 0.4228], ["N", 0.1667, 0.8333, 0.4228], ["N", 0.0, 0.0, 0.4228], ["N", 0.1667, 0.3333, 0.4228], ["N", 0.3333, 0.6667, 0.4228], ["N", 0.3333, 0.1667, 0.4228], ["N", 0.5, 0.5, 0.4228], ["N", 0.6667, 0.8333, 0.4228], ["N", 0.5, 0.0, 0.4228], ["N", 0.6667, 0.3333, 0.4228], ["N", 0.8333, 0.6667, 0.4228], ["N", 0.8333, 0.1667, 0.4228], ["Ga", 0.0, 0.5, 0.3806], ["Ga", 0.1667, 0.8333, 0.3806], ["Ga", 0.0, 0.0, 0.3806], ["Ga", 0.1667, 0.3333, 0.3806], ["Ga", 0.3333, 0.6667, 0.3806], ["Ga", 0.3333, 0.1667, 0.3806], ["Ga", 0.5, 0.5, 0.3806], ["Ga", 0.6667, 0.8333, 0.3806], ["Ga", 0.5, 0.0, 0.3806], ["Ga", 0.6667, 0.3333, 0.3806], ["Ga", 0.8333, 0.6667, 0.3806], ["Ga", 0.8333, 0.1667, 0.3806], ["N", 0.1667, 0.6667, 0.3669], ["N", 0.3333, 1.0, 0.3669], ["N", 0.1667, 0.1667, 0.3669], ["N", 0.3333, 0.5, 0.3669], ["N", 0.5, 0.8333, 0.3669], ["N", 0.5, 0.3333, 0.3669], ["N", 0.6667, 0.6667, 0.3669], ["N", 0.8333, 1.0, 0.3669], ["N", 0.6667, 0.1667, 0.3669], ["N", 0.8333, 0.5, 0.3669], ["N", 0.0, 0.8333, 0.3669], ["N", 1.0, 0.3333, 0.3669], ["H", 0.3333, 1.0, 0.3449], ["H", 0.1667, 0.1667, 0.3449], ["H", 0.3333, 0.5, 0.3449], ["H", 0.5, 0.8333, 0.3449], ["H", 0.6667, 0.6667, 0.3449], ["H", 0.6667, 0.1667, 0.3449], ["H", 0.8333, 0.5, 0.3449], ["H", 0.0, 0.8333, 0.3449], ["H", 1.0, 0.3333, 0.3449], ["Ga", 0.0103, 0.507, 0.0012], ["Ga", 0.1734, 0.8377, 0.998], ["Ga", 0.0106, 0.0157, 0.0009], ["Ga", 0.171, 0.3417, 0.0017], ["Ga", 0.3427, 0.6778, 0.0013], ["Ga", 0.3367, 0.1713, 0.998], ["Ga", 0.5025, 0.5013, 0.0065], ["Ga", 0.6805, 0.84, 0.9984], ["Ga", 0.5037, 0.0061, 0.9986], ["Ga", 0.6769, 0.3367, 0.9982], ["Ga", 0.8395, 0.6673, 0.9988], ["Ga", 0.8332, 0.1693, 0.0007], ["N", 0.1744, 0.6744, 0.0151], ["N", 0.3376, 0.0059, 0.013], ["N", 0.1764, 0.1777, 0.0153], ["N", 0.3397, 0.5077, 0.0152], ["N", 0.514, 0.8427, 0.0126], ["N", 0.5089, 0.3366, 0.0127], ["N", 0.6722, 0.6699, 0.0128], ["N", 0.8387, 0.005, 0.0144], ["N", 0.6685, 0.1701, 0.0143], ["N", 0.84, 0.5038, 0.0136], ["N", 0.004, 0.8405, 0.0117], ["N", 0.0012, 0.3348, 0.0142], ["Ga", 0.1673, 0.6682, 0.0562], ["Ga", 0.3337, 0.0005, 0.055], ["Ga", 0.1682, 0.1679, 0.0564], ["Ga", 0.3327, 0.5009, 0.0571], ["Ga", 0.5027, 0.8357, 0.0552], ["Ga", 0.5009, 0.3311, 0.0558], ["Ga", 0.6692, 0.6692, 0.0561], ["Ga", 0.834, 0.0009, 0.056], ["Ga", 0.6664, 0.1667, 0.0558], ["Ga", 0.8339, 0.5, 0.0556], ["Ga", 0.0014, 0.8346, 0.0548], ["Ga", 0.9994, 0.333, 0.0561], ["N", 0.0, 0.5, 0.0697], ["N", 0.1667, 0.8333, 0.0697], ["N", 0.0, 0.0, 0.0697], ["N", 0.1667, 0.3333, 0.0697], ["N", 0.3333, 0.6667, 0.0697], ["N", 0.3333, 0.1667, 0.0697], ["N", 0.5, 0.5, 0.0697], ["N", 0.6667, 0.8333, 0.0697], ["N", 0.5, 0.0, 0.0697], ["N", 0.6667, 0.3333, 0.0697], ["N", 0.8333, 0.6667, 0.0697], ["N", 0.8333, 0.1667, 0.0697], ["Ga", 0.0, 0.5, 0.1119], ["Ga", 0.1667, 0.8333, 0.1119], ["Ga", 0.0, 0.0, 0.1119], ["Ga", 0.1667, 0.3333, 0.1119], ["Ga", 0.3333, 0.6667, 0.1119], ["Ga", 0.3333, 0.1667, 0.1119], ["Ga", 0.5, 0.5, 0.1119], ["Ga", 0.6667, 0.8333, 0.1119], ["Ga", 0.5, 0.0, 0.1119], ["Ga", 0.6667, 0.3333, 0.1119], ["Ga", 0.8333, 0.6667, 0.1119], ["Ga", 0.8333, 0.1667, 0.1119], ["N", 0.1667, 0.6667, 0.1257], ["N", 0.3333, 1.0, 0.1257], ["N", 0.1667, 0.1667, 0.1257], ["N", 0.3333, 0.5, 0.1257], ["N", 0.5, 0.8333, 0.1257], ["N", 0.5, 0.3333, 0.1257], ["N", 0.6667, 0.6667, 0.1257], ["N", 0.8333, 1.0, 0.1257], ["N", 0.6667, 0.1667, 0.1257], ["N", 0.8333, 0.5, 0.1257], ["N", 0.0, 0.8333, 0.1257], ["N", 1.0, 0.3333, 0.1257], ["Ga", 0.1667, 0.6667, 0.1679], ["Ga", 0.3333, 1.0, 0.1679], ["Ga", 0.1667, 0.1667, 0.1679], ["Ga", 0.3333, 0.5, 0.1679], ["Ga", 0.5, 0.8333, 0.1679], ["Ga", 0.5, 0.3333, 0.1679], ["Ga", 0.6667, 0.6667, 0.1679], ["Ga", 0.8333, 1.0, 0.1679], ["Ga", 0.6667, 0.1667, 0.1679], ["Ga", 0.8333, 0.5, 0.1679], ["Ga", 0.0, 0.8333, 0.1679], ["Ga", 1.0, 0.3333, 0.1679], ["N", 0.0, 0.5, 0.1816], ["N", 0.1667, 0.8333, 0.1816], ["N", 0.0, 0.0, 0.1816], ["N", 0.1667, 0.3333, 0.1816], ["N", 0.3333, 0.6667, 0.1816], ["N", 0.3333, 0.1667, 0.1816], ["N", 0.5, 0.5, 0.1816], ["N", 0.6667, 0.8333, 0.1816], ["N", 0.5, 0.0, 0.1816], ["N", 0.6667, 0.3333, 0.1816], ["N", 0.8333, 0.6667, 0.1816], ["N", 0.8333, 0.1667, 0.1816], ["Ga", 0.0, 0.5, 0.2238], ["Ga", 0.1667, 0.8333, 0.2238], ["Ga", 0.0, 0.0, 0.2238], ["Ga", 0.1667, 0.3333, 0.2238], ["Ga", 0.3333, 0.6667, 0.2238], ["Ga", 0.3333, 0.1667, 0.2238], ["Ga", 0.5, 0.5, 0.2238], ["Ga", 0.6667, 0.8333, 0.2238], ["Ga", 0.5, 0.0, 0.2238], ["Ga", 0.6667, 0.3333, 0.2238], ["Ga", 0.8333, 0.6667, 0.2238], ["Ga", 0.8333, 0.1667, 0.2238], ["N", 0.1667, 0.6667, 0.2376], ["N", 0.3333, 1.0, 0.2376], ["N", 0.1667, 0.1667, 0.2376], ["N", 0.3333, 0.5, 0.2376], ["N", 0.5, 0.8333, 0.2376], ["N", 0.5, 0.3333, 0.2376], ["N", 0.6667, 0.6667, 0.2376], ["N", 0.8333, 1.0, 0.2376], ["N", 0.6667, 0.1667, 0.2376], ["N", 0.8333, 0.5, 0.2376], ["N", 0.0, 0.8333, 0.2376], ["N", 1.0, 0.3333, 0.2376], ["H", 0.3333, 1.0, 0.2596], ["H", 0.1667, 0.1667, 0.2596], ["H", 0.3333, 0.5, 0.2596], ["H", 0.5, 0.8333, 0.2596], ["H", 0.6667, 0.6667, 0.2596], ["H", 0.6667, 0.1667, 0.2596], ["H", 0.8333, 0.5, 0.2596], ["H", 0.0, 0.8333, 0.2596], ["H", 1.0, 0.3333, 0.2596], ["Sc", 0.3391, 0.4195, 0.7278], ["O", 0.5363, 0.8763, 0.9094], ["Sc", 0.2191, 0.226, 0.8701], ["O", 0.0063, 0.2331, 0.8103], ["Sc", 0.639, 0.9988, 0.8787], ["Al", 0.8651, 0.8161, 0.6617], ["O", 0.8482, 0.3709, 0.6939], ["O", 0.1518, 0.3479, 0.6451], ["O", 0.107, 0.0121, 0.8703], ["O", 0.8278, 0.9362, 0.6795], ["O", 0.6559, 0.3349, 0.8298], ["O", 0.0073, 0.9964, 0.7881], ["O", 0.5413, 0.4821, 0.7428], ["Sc", 0.0228, 0.7868, 0.7182], ["O", 0.1783, 0.8628, 0.8216], ["O", 0.3458, 0.2772, 0.6999], ["Al", 0.6118, 0.9393, 0.7788], ["O", 0.8909, 0.7162, 0.687], ["O", 0.4867, 0.9981, 0.8496], ["Al", 0.3229, 0.115, 0.7118], ["O", 0.3691, 0.1866, 0.8571], ["Al", 0.1884, 0.2263, 0.9477], ["O", 0.2004, 0.7444, 0.8627], ["Al", 0.8727, 0.8471, 0.7714], ["O", 0.5866, 0.038, 0.7519], ["Sc", 0.9112, 0.9287, 0.8818], ["O", 0.3226, 0.1461, 0.645], ["O", 0.3781, 0.8355, 0.6865], ["Sc", 0.803, 0.34, 0.8783], ["O", 0.9482, 0.3673, 0.9111], ["O", 0.7923, 0.1306, 0.9612], ["O", 0.8789, 0.067, 0.9098], ["Sc", 0.2659, 0.6484, 0.7737], ["O", 0.0212, 0.6685, 0.9129], ["O", 0.7065, 0.8492, 0.776], ["O", 0.1634, 0.2535, 0.9119], ["O", 0.2746, 0.9237, 0.9068], ["O", 0.2302, 0.6031, 0.9125], ["O", 0.1736, 0.9704, 0.6959], ["O", 0.8983, 0.8656, 0.7338], ["O", 0.6356, 0.8233, 0.6451], ["O", 0.5526, 0.0137, 0.6418], ["O", 0.6532, 0.031, 0.691], ["Al", 0.1028, 0.1804, 0.7878], ["Al", 0.1118, 0.6128, 0.8893], ["O", 0.7582, 0.8553, 0.9598], ["O", 0.2086, 0.5983, 0.8149], ["Al", 0.4864, 0.311, 0.6692], ["O", 0.4663, 0.1399, 0.6898], ["O", 0.019, 0.9532, 0.643], ["Al", 0.7579, 0.6033, 0.8805], ["O", 0.3197, 0.2026, 0.9607], ["Sc", 0.4423, 0.2857, 0.8198], ["Al", 0.8611, 0.0311, 0.9466], ["Sc", 0.9784, 0.3401, 0.6666], ["O", 0.5286, 0.5052, 0.8073], ["Al", 0.7259, 0.0014, 0.6595], ["Sc", 0.8749, 0.4937, 0.9361], ["O", 0.1901, 0.8343, 0.9597], ["Al", 0.9892, 0.4883, 0.7217], ["O", 0.9419, 0.5775, 0.8065], ["Al", 0.6109, 0.1485, 0.8254], ["O", 0.0907, 0.5976, 0.7531], ["O", 0.2543, 0.1864, 0.801], ["O", 0.9935, 0.8979, 0.9281], ["O", 0.3301, 0.071, 0.7481], ["Al", 0.0101, 0.2595, 0.7344], ["Al", 0.1939, 0.5321, 0.9469], ["Sc", 0.372, 0.7882, 0.8322], ["Al", 0.4959, 0.011, 0.6768], ["O", 0.2978, 0.6329, 0.6465], ["O", 0.3698, 0.5641, 0.7592], ["Al", 0.118, 0.8439, 0.9268], ["O", 0.8932, 0.6728, 0.8534], ["O", 0.7646, 0.7358, 0.9021], ["Sc", 0.5724, 0.6293, 0.7702], ["Al", 0.3123, 0.4774, 0.6591], ["O", 0.8573, 0.5557, 0.7359], ["Al", 0.1813, 0.9867, 0.6581], ["O", 0.4861, 0.7154, 0.8448], ["O", 0.8042, 0.9741, 0.8538], ["O", 0.6232, 0.2831, 0.7428], ["O", 0.6173, 0.5449, 0.8574], ["O", 0.674, 0.1677, 0.9053], ["Sc", 0.807, 0.5116, 0.6674], ["Al", 0.9526, 0.6249, 0.77], ["Sc", 0.5097, 0.7499, 0.6873], ["O", 0.7891, 0.6656, 0.7822], ["Sc", 0.191, 0.978, 0.7873], ["O", 0.6194, 0.7867, 0.7206], ["O", 0.0882, 0.6393, 0.6958], ["Al", 0.0027, 0.2475, 0.9015], ["O", 0.3763, 0.5476, 0.6932], ["O", 0.0883, 0.3788, 0.7054], ["O", 0.0355, 0.511, 0.9624], ["O", 0.5086, 0.0182, 0.959], ["O", 0.8503, 0.1594, 0.6435], ["O", 0.4347, 0.8245, 0.7896], ["Sc", 0.1189, 0.4131, 0.836], ["Al", 0.2178, 0.7184, 0.6691], ["Sc", 0.7342, 0.1913, 0.7243], ["O", 0.6358, 0.3459, 0.6438], ["O", 0.909, 0.3326, 0.7457], ["O", 0.0549, 0.8093, 0.7639], ["O", 0.6996, 0.0688, 0.8055], ["O", 0.3424, 0.6773, 0.9625], ["O", 0.967, 0.4878, 0.6431], ["Al", 0.8245, 0.7651, 0.9375], ["O", 0.8629, 0.097, 0.7277], ["Al", 0.8466, 0.1142, 0.8295], ["O", 0.1476, 0.2657, 0.7539], ["Sc", 0.3789, 0.8406, 0.9316], ["Sc", 0.2727, 0.9719, 0.8639], ["Al", 0.502, 0.1324, 0.7613], ["Sc", 0.7456, 0.5474, 0.8203], ["Al", 0.7945, 0.9223, 0.7171], ["O", 0.7631, 0.1883, 0.8507], ["O", 0.0396, 0.25, 0.8651], ["O", 0.8236, 0.6347, 0.9592], ["O", 0.0103, 0.4962, 0.86], ["Al", 0.6606, 0.1581, 0.9428], ["O", 0.6326, 0.4406, 0.6916], ["O", 0.707, 0.3234, 0.9594], ["Al", 0.6687, 0.448, 0.7285], ["O", 0.0242, 0.1002, 0.9646], ["O", 0.4775, 0.1337, 0.7989], ["O", 0.1967, 0.382, 0.9621], ["Al", 0.0523, 0.6783, 0.8359], ["O", 0.3064, 0.4125, 0.8462], ["O", 0.1903, 0.835, 0.6451], ["O", 0.4435, 0.4438, 0.6453], ["O", 0.7988, 0.666, 0.6393], ["Al", 0.4809, 0.5583, 0.8412], ["O", 0.7572, 0.468, 0.9001]]}, "definitions": "The barrier for holes is the channel's valence edge less the insulator's, and that for electrons is the insulator's conduction edge less the channel's. By our own rule, the glass's valence edge passes over one filled level for every 20 anions, which in oxides usually puts it 0.2 to 0.7 eV under the highest, and with nitrogen can put it further. Its conduction edge passes over up to as many empty levels that are spread over fewer than ten atoms.", "run_times": ["r²SCAN and HSE06 on the channel's crystal (4 atoms): 11 s on 16 vCPUs (Intel Xeon).", "melt, quench and vibrations of the glass with PET-MAD, 6 runs (120 atoms): 1,468 to 2,858 s each on 4 vCPUs (AMD EPYC, Intel Xeon).", "r²SCAN relaxation of the glass in the DFT code, 6 runs (120 atoms): 139 to 681 s each on 16 vCPUs (AMD EPYC).", "levels of the glass in the DFT code, once with HSE06 and twice with dielectric-dependent PBE0, 6 runs (120 atoms): 236 to 462 s each on 16 vCPUs (AMD EPYC, Intel Xeon).", "melt and quench of the insulator on the channel with PET-MAD, 10 runs (302 atoms): 946 to 1,698 s each on 16 vCPUs (AMD EPYC, Intel Xeon).", "r²SCAN relaxation of the stack in the DFT code, 10 runs (392 atoms): 336 to 787 s each on 16 vCPUs (AMD EPYC, Intel Xeon)."]}